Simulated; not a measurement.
{"formula": "GdRuO4", "space_group": "C2/c", "property": "effective masses", "method": {"name": "r²SCAN without spin–orbit coupling or phonons, as the bare bands' conductivity masses, averaged over each edge's carriers at 300 K", "program": "The DFT code and BoltzTraP2 26.3.1", "known_error": "We have no test on magnets or on bands as narrow as its electrons' and holes', whose masses depend strongly on the functional, and whose real carriers often hop as small polarons."}, "notes": ["A carrier's mass is the harmonic mean over directions.", "The distance to the next band is the least at one k-point, among the states within 0.1 eV of the edge.", "The masses are averaged over magnetic domains.", "Spin–orbit coupling on its heavy atoms can change the masses markedly.", "The moments are held in their order, which a real crystal may have lost at 300 K. Another order, even of nearly the same energy, can halve or double a heavy mass.", "The remaining notes are on the crystal's structure and ground state.", "r²SCAN can choose the wrong magnetic order, or give one to a crystal that really has none."], "caution": "Some of these results are doubtful; see the notes after them.", "values": {"electron_mass_mₑ": 3.4, "electron_masses_by_direction_mₑ": {"along b": 2.4, "at 5° from the normal to the bc plane": 3.2, "at 5° from c": 6.1}, "electron_density_of_states_mass_mₑ": 3.2, "effective_density_of_conduction_states_at_300_K_per_cm3": 1.4e+20, "distance_to_the_next_conduction_band_of_its_spin_eV": 0.33, "hole_mass_mₑ": 8.7, "hole_masses_by_direction_mₑ": {"at 17° from the normal to the bc plane": 6.7, "at 17° from c": 9.4, "along b": 11}, "hole_density_of_states_mass_mₑ": 8.0, "effective_density_of_valence_states_at_300_K_per_cm3": 5.6e+20, "distance_to_the_next_valence_band_of_its_spin_eV": 0.05}, "structure": {"cell": {"a": 6.791, "b": 10.847, "c": 5.009, "beta": 127.02}, "sites": [["Gd", "4e", 0, 0.1361, 0.25], ["Ru", "4e", 0, 0.5835, 0.25], ["O", "8f", 0.146, 0.2976, 0.6566], ["O", "8f", 0.2325, 0.4611, 0.2269]], "relaxed_in": "r²SCAN", "starting_structure": "a calculated one from the Open Quantum Materials Database"}, "ground_state": {"method": "r²SCAN", "program": "dft", "energy_above_hull_meV_per_atom": 51, "magnetic_order": "antiferromagnetic"}, "notes_on_the_results": {"notes": ["The gap of these bands, 0.89 eV, is well under HSE06's, 2.20, so their edges may be other states than the real ones, or have other shapes.", "The magnetic cell is twice as large as the crystal's primitive cell. That folds the bands, so the next band can be the same one, brought from another wavevector.", "The remaining notes are on the crystal's structure and ground state.", "The crystal lies 51 meV per atom above another structure of this formula, one built by analogy with a form of SmRuO₄, in space group P2_1/c.", "In its magnetic order, a distortion shifts atoms by up to 0.01 Å, which is averaged out in the structure that is given.", "Without a U, the gap in r²SCAN of a compound with moments on an open d shell can be several times too narrow.", "The ground state leaves out spin–orbit coupling, which is strong on Ru, and can change or remove the moments, and with them the order and any gap."]}, "run_times": {"this_property": ["r²SCAN single point with band energies, 6 runs (24 atoms, 144 k-points, spin-polarised): from 28 s (bands at 1 k-point) to 85 s (bands at 307 k-points) on 16 vCPUs (AMD EPYC), summing to 6.0 min.", "BoltzTraP2, band interpolation and Boltzmann transport (24 atoms, 14 bands, 414 irreducible k-points): 8 s on 4 vCPUs (AMD EPYC).", "Together these used 96 vCPU-minutes."]}}